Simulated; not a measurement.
{"formula": "MgRh6As4", "space_group": "P-6m2", "property": "surface energy and work function", "of": {"face": "(1 1 -2 0)", "terminations": ["MgRh2As2, with Rh at 1.44 Å beneath it as cut", "Rh, with RhAs at 0.12 Å beneath it as cut"]}, "method": {"name": "r²SCAN on a slab", "program": "dft", "known_error": "In our r²SCAN tests, work functions were 0.2 eV too low on average and up to 0.7 (37 faces of 16 crystals), and five elements' mean surface energies within 21% of measurement; compounds' are untested."}, "notes": ["The surface stress is rough: in our test on one face of a metal, it went from 0.8 to 1.9 N/m with the mesh and the thickness.", "The cut breaks 19.7 Rh–As (2.40 to 2.54 Å), 17.5 Rh–Rh (2.89 to 3.05 Å), 4.4 Mg–As (2.97 Å) and 4.4 Mg–Rh (3.04 Å) bonds per nm², for the two new faces together.", "The slab's two sides differ, so its energy and stress are their means, and any pair of numbers is in the order of the terminations.", "The slab is bare and stoichiometric. A learned potential (PET-OMat) chose its cut and starting positions, from which r²SCAN relaxed it, with its middle held. A reconstruction may have been missed, and no other thickness was tried."], "structure": {"cell": {"a": 7.288, "c": 3.626}, "sites": [["Mg", "1a", 0, 0, 0], ["Rh", "3j", 0.5346, 0.4654, 0], ["Rh", "3k", 0.1937, 0.8063, 0.5], ["As", "1c", "1/3", "2/3", 0], ["As", "3k", 0.8134, 0.1866, 0.5]], "relaxed_in": "r²SCAN", "starting_structure": "a measured one from the Crystallography Open Database", "slab": {"atoms": 33, "thickness_A": 10.9, "surface_cell": {"a": 3.63, "b": 12.62, "gamma": 90.0}}}, "values": {"mean_surface_energy_J_per_m2": 1.48, "work_function_eV": [4.51, 4.79], "mean_tensile_surface_stress_averaged_over_directions_N_per_m": 1.4, "outer_atoms_move_out_from_slab_middle_A": [{"As": -0.01, "Rh": {"least": -0.34, "greatest": -0.09}, "Mg": -0.15}, {"Rh": -0.19}]}, "ground_state": {"method": "r²SCAN", "program": "dft", "energy_above_hull_meV_per_atom": 24, "magnetic_order": "none"}, "notes_on_the_results": {"notes": ["Another cut of this face gives 1.49 J/m²."]}, "run_times": {"this_property": ["The learned potential PET-OMat, first guess at the structure, which DFT may not use (11 atoms): 8 s on 4 vCPUs (AMD EPYC).", "The learned potential PET-OMat, screening and relaxations of candidate slabs, 4 runs (at most 112 atoms): from 98 s (1 face) to 5.0 min (10 faces) on 16 vCPUs (AMD EPYC), summing to 11 min.", "r²SCAN relaxation in a fixed cell, 6 runs (cell with vacuum): from 38 s (22 atoms, 50 k-points, 5 steps) to 9.7 min (88 atoms, 15 k-points, 9 steps) on 16 vCPUs (AMD EPYC), summing to 15 min.", "r²SCAN single point, 8 runs: from 37 s (22 atoms, 120 k-points, cell with vacuum) to 6.1 min (88 atoms, 35 k-points, cell with vacuum) on 16 vCPUs (AMD EPYC), summing to 14 min.", "r²SCAN single point, 3 runs (11 atoms): from 1.8 min (1,350 k-points) to 2.1 min (1,344 k-points) on 4 vCPUs (AMD EPYC), summing to 5.8 min.", "Together these used 11 vCPU-hours.", "These runs were for 6 cuts of its faces together."]}}